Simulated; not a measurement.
{"formula": "CeVO4", "space_group": "I4_1/amd", "property": "relaxed structure and ground state", "method": {"name": "B3LYP", "program": "dft", "in_general": "The crystal is relaxed with density functional theory in a plane-wave PAW code, using B3LYP, a hybrid functional that was fitted to molecules, with a fifth of exact exchange, with spin. DFT starts from a learned potential's guess (PET-MAD or PET-OMat) where that lies near the starting structure, and from the starting structure too where the guess goes far. A few collinear magnetic orders are tried wherever a moment survives, and the relaxation keeps the starting symmetry unless such an order lowers it. All this is at 0 K, for perfectly ordered crystals, without zero-point energy, spin–orbit coupling, a Hubbard U or long-range dispersion forces. Here r²SCAN relaxes each crystal first and searches its magnetic orders. B3LYP then relaxes it again on a coarser k-mesh, and its energy is corrected to the usual mesh by the change that r²SCAN shows between the two. In HSE06, where we tested it, that leaves an error of about 2 meV per atom in an insulator, and up to 20 in a metal. Where both functionals give a crystal no moments and a gap of over 0.15 eV, and r²SCAN shows that the coarser mesh displaces its structure, that is corrected in the same way.", "caveats": ["Elemental Ce has several states of the f electrons in B3LYP, and we haven't checked that the lowest is found. So a formation energy is less sure than usual."]}, "notes": ["Ce's 4f electrons are in the valence. Functionals often place such levels poorly, and we haven't tested B3LYP on them.", "Elemental Ce has several states of the f electrons in B3LYP, and we haven't checked that the lowest is found. So a formation energy is less sure than usual."], "structure": {"origin_choice": 2, "cell": {"a": 7.462, "c": 6.543}, "sites": [["Ce", "4a", 0, 0.75, 0.125], ["V", "4b", 0, 0.25, 0.375], ["O", "16h", 0, 0.0732, 0.2086]], "relaxed_in": "B3LYP", "starting_structure": "a measured one from the Crystallography Open Database", "before_relaxation": {"space_group": "I4_1/amd", "origin_choice": 2, "cell": {"a": 7.383, "c": 6.485}, "sites": [["Ce", "4a", 0, 0.75, 0.125], ["V", "4b", 0, 0.25, 0.375], ["O", "16h", 0, 0.0717, 0.2066]]}}, "values": {"volume_Å3_per_atom": 15.18, "density_g_per_cm3": 4.65, "band_gap_eV": 2.44, "least_direct_gap_eV": 2.44, "magnetic_order": "antiferromagnetic", "net_spin_moment_μB_per_formula_unit": 0.0, "largest_atomic_spin_moment_μB": 0.95}, "measured": ["Measured at an unlisted temperature: a = 7.383 Å and c = 6.485 Å (Zeitschrift für Naturforschung B 45, 598, 1990; COD 7223689). The relaxed volume is 3.1% larger. In the measured cell, the relaxed fractional coordinates put every atom within 0.02 Å of its measured place."], "notes_on_the_results": {"notes": ["Relaxed CeVO₄: space group I4_1/amd, 12 atoms in the primitive cell, 15.18 Å³ per atom, 4.65 g/cm³", "Neighbours: Ce has 8 O (4 at 2.47 and 4 at 2.55 Å) [distorted CeO₈ triangular dodecahedron]. V has 4 O at 1.71 Å [VO₄ tetrahedron, angles 101 to 114°]. O has 1 V at 1.71 Å and 2 Ce at 2.47 and 2.55 Å. The shortest Ce–V distance is 3.27 Å.", "Formation energy: −3.363 eV per atom, from double hcp Ce (space group P6_3/mmc, ferromagnetic in the lowest state that our search found in B3LYP; B3LYP puts this form 18 meV per atom lower than fcc Ce), bcc V (space group Im-3m) and O₂ molecules.", "Magnetism: antiferromagnetic, with no net moment. Spins are opposed in 1/4 of the Ce–Ce pairs at 4.07 Å. The spins form (101) layers 1.2 to 3.7 Å apart, two up and two down. The moments within atomic spheres, whose radii are about 0.4 of each atom's shortest bond and so grow with it, are Ce ±0.95 μB. r²SCAN's lowest order has no gap, so the orders were also searched in r²SCAN with a U, and its best with opposed spins was then relaxed in B3LYP, as were parallel spins. In B3LYP it lies 41 meV per Ce below them.", "The d or f electrons can settle in several states. Started from orbitals that a U had ordered, they end 8 meV per atom lower than from the usual start, before B3LYP moves any atom, and that state is given. The U itself isn't in the result.", "r²SCAN had relaxed the crystal to 14.70 Å³ per atom.", "Band gap (B3LYP): 2.44 eV, direct. That is in the zone of the magnetic cell, which is twice as large as the crystal's primitive cell and folds its bands. On this structure r²SCAN's gap is 0.18 eV, and direct."]}, "run_times": {"this_calculation": ["r²SCAN single point, 13 runs: from 7 s (12 atoms, 5×5×5 k-mesh, light settings) to 2.1 min (24 atoms, 48 k-points, spin-polarised, light settings) on 4 vCPUs, summing to 9.9 min.", "r²SCAN single point, 11 runs (spin-polarised): from 24 s (24 atoms, 64 k-points, light settings) to 6.5 min (24 atoms, 250 k-points) on 16 vCPUs, summing to 21 min.", "r²SCAN relaxation, 3 runs (spin-polarised): from 49 s (12 atoms, 6×6×6 k-mesh, 5 steps) to 7.4 min (24 atoms, 108 k-points, 6 steps) on 16 vCPUs, summing to 11 min.", "r²SCAN relaxation (24 atoms, 250 k-points, spin-polarised, 7 steps): 5.5 min on 32 vCPUs (AMD EPYC).", "r²SCAN+U single point, 13 runs: from 9 s (12 atoms, 32 k-points, light settings) to 1.9 min (12 atoms, 6×6×6 k-mesh, spin-polarised) on 4 vCPUs (AMD EPYC), summing to 9.3 min.", "r²SCAN+U search for the lowest filling of the orbitals, 2 runs (12 atoms, 3×3×3 k-mesh, spin-polarised, light settings): 15 to 92 s each on 4 vCPUs (AMD EPYC).", "B3LYP single point, 10 runs (spin-polarised): from 2.0 min (12 atoms, 4×4×4 k-mesh) to 17 min (24 atoms, 32 k-points) on 16 vCPUs, summing to 89 min.", "PBEsol+U single point, 10 runs (spin-polarised): from 7 s (12 atoms, 3×3×3 k-mesh) to 35 s (24 atoms, 9 k-points) on 4 vCPUs, summing to 3.2 min.", "PBEsol+U search for the lowest filling of the orbitals, 5 runs (spin-polarised, light settings): from 40 s (12 atoms, 3×3×3 k-mesh) to 2.7 min (24 atoms, 9 k-points) on 4 vCPUs, summing to 9.3 min.", "B3LYP relaxation, 4 runs (spin-polarised): from 25 min (12 atoms, 4×4×4 k-mesh, 6 steps) to 51 min (24 atoms, 32 k-points, 6 steps) on 16 vCPUs, summing to 2.3 h.", "r²SCAN single point with band energies, 2 runs (24 atoms, 256 k-points, spin-polarised): 2.8 min (bands at 32 k-points) and 3.1 min (bands at 126 k-points) on 16 vCPUs (AMD EPYC).", "B3LYP single point with band energies, with its SCF unconverged, 2 runs (24 atoms, 30 k-points, bands at 1 k-point, spin-polarised): 96 s to 2.9 min each on 16 vCPUs (AMD EPYC).", "B3LYP single point with band energies (24 atoms, 30 k-points, bands at 1 k-point, spin-polarised): 10 min on 16 vCPUs (AMD EPYC).", "Together these used 80 vCPU-hours."]}}